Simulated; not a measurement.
{"formula": "Rb5KO3", "space_group": "P2/m", "property": "refractive index and optical absorption", "method": {"name": "r²SCAN+rVV10 by independent particles, moved to HSE06's gap, without excitons, local fields, phonons or spin–orbit coupling", "program": "dft", "known_error": "In our tests on 54 crystals with direct gaps over 1.2 eV, it missed the refractive index measured below the gap by 3% on average, while Abbe numbers were about a quarter too high, and absorption near the edge was often only half the measured."}, "notes": ["The onsets share the error of HSE06's gap. In our tests on 150 semiconductors to which it gave 1 to 4 eV, HSE06 missed the measured gap by 0.3 eV on average, and was up to about 1 eV too narrow in ionic ones.", "The remaining notes are on the crystal's structure and ground state.", "The gap in r²SCAN+rVV10 is typically 20 to 30% too narrow, by our tests."], "caution": "The crystal's structure or ground state is in some doubt; see the notes after the results.", "structure": {"cell": {"a": 6.64, "b": 4.685, "c": 14.094, "beta": 90}, "sites": [["Rb", "2m", 0.2582, 0, 0.83], ["Rb", "2m", 0.242, 0, 0.1682], ["Rb", "2m", 0.2507, 0, 0.5016], ["Rb", "2n", 0.2332, 0.5, 0.3355], ["Rb", "2n", 0.2505, 0.5, -0.0012], ["K", "2n", 0.2668, 0.5, 0.6657], ["O", "1a", 0, 0, 0], ["O", "1h", 0.5, 0.5, 0.5], ["O", "2m", 0.0203, 0, 0.6663], ["O", "2n", 0.5054, 0.5, 0.8282]], "relaxed_in": "r²SCAN+rVV10", "starting_structure": "a calculated one from the Alexandria database"}, "values": {"refractive_index_at_long_wavelengths": 1.78, "electronic_permittivity": 3.16, "refractive_index_at_589_nm": 1.85, "birefringence_at_long_wavelengths": 0.002, "birefringence_at_589_nm": 0.003, "abbe_number": 14, "onset_of_direct_absorption_at_1_per_μm_eV": 3.51, "onset_above_band_gap_eV": 0.72, "onset_of_direct_absorption_at_10_per_μm_eV": 3.94, "direct_absorption_at_589_nm_per_μm": 0, "efficiency_of_an_ideal_solar_cell_0.5_μm_thick_by_direct_absorption_percent": 1.0}, "ground_state": {"method": "r²SCAN+rVV10", "program": "dft", "energy_above_hull_meV_per_atom": 7, "magnetic_order": "none"}, "notes_on_the_results": {"notes": ["Every transition is moved up by 0.98 eV, which makes the least direct gap 2.83 eV, as in HSE06. The band gap in HSE06 is 2.79 eV, and without phonons nothing is absorbed between the two.", "The transition across r²SCAN+rVV10's least direct gap, at Γ, is forbidden or nearly so: its Kane energy 2|p|²/m is under 0.01 eV. The first transition at that point whose mean Kane energy is 1 eV or more lies 0.68 eV higher.", "Direct absorption that is under 1 per μm, but can still matter in a thick piece, begins at the least direct gap of 2.83 eV.", "Up to 10 eV, the mean ε₂, smoothed by 0.1 eV, has peaks of 7.8 at 4.6 eV, 2.8 at 7.4 eV and 2.2 at 9.4 eV.", "Sunlight (AM1.5G) offers 3.2 mA/cm² above the band gap of 2.79 eV, of which a film 500 nm thick on a mirror, with no reflection at its front, absorbs 0.4. With only the radiative loss of a perfect absorber with that gap, a film's efficiency would be 1.0%.", "The remaining notes are on the crystal's structure and ground state.", "The crystal's relaxation moved far from the starting structure."]}, "run_times": {"this_property": ["HSE06 single point with band energies (18 atoms, 30 k-points, bands at 6 k-points): 30 s on 16 vCPUs (Intel Xeon).", "r²SCAN+rVV10 single point with independent-particle optics (18 atoms, 40 k-points, 20-point k-mesh for the optics, 153 bands, k·p interpolation between the k-points): 94 s on 4 vCPUs (Intel Xeon).", "r²SCAN+rVV10 single point with independent-particle optics (18 atoms, 40 k-points, 1 k-point for the optics, 32 empty bands): 59 s on 4 vCPUs (Intel Xeon).", "Together these used 18 vCPU-minutes."]}}